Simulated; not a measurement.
{"formula": "PdV2S4", "space_group": "P-1", "property": "band gap and magnetic moments under pressure", "method": {"name": "r²SCAN, from cells of slightly less and more volume with the shape and atoms relaxed, at 0 K", "program": "dft", "known_error": "In our tests of r²SCAN on nine mostly stiff crystals without moments, the gap's dE/d ln V was on average 1.0 eV from the measured one and its dE/dP 7 meV per GPa, though a soft crystal's error per GPa can be many times that, and those tests say nothing of a magnet's slopes."}, "notes": ["The remaining notes are on the crystal's structure and ground state.", "r²SCAN can choose the wrong magnetic order, or give one to a crystal that really has none."], "caution": "Some of these results are doubtful; see the notes after them.", "structure": {"cell": {"a": 3.484, "b": 5.991, "c": 6.563, "alpha": 63.57, "beta": 81.34, "gamma": 86.35}, "sites": [["Pd", "1a", 0, 0, 0], ["V", "2i", 0.2541, 0.2221, 0.4888], ["S", "2i", 0.1797, 0.7966, 0.7579], ["S", "2i", 0.3012, 0.6858, 0.2996]], "relaxed_in": "r²SCAN", "starting_structure": "a calculated one from the Alexandria database"}, "values": {"gap_slope_with_pressure_meV_per_GPa": -81.8, "gap_slope_with_log_volume_eV": 4.64, "least_direct_gap_slope_with_log_volume_eV": null, "log_moment_slope_with_log_volume": 0.83, "hydrostatic_bulk_modulus_GPa": 56.7}, "ground_state": {"method": "r²SCAN", "program": "dft", "energy_above_hull_meV_per_atom": 56, "band_gap_eV": 0.16, "magnetic_order": "antiferromagnetic"}, "notes_on_the_results": {"notes": ["With 1% less and more volume (steps of 0.01 in ln V), and the shape and atoms relaxed, in the same magnetic order, the pressure changes by +0.57 and −0.56 GPa, which is a bulk modulus of 56.7 GPa. Each 1% of volume changes a by 0.42%, b by 0.27% and c by 0.05%, and the angles too.", "The r²SCAN gap changes by −47 meV when squeezed and by +46 meV when stretched, so dE/d ln V is 4.64 eV and dE/dP is −81.8 meV per GPa.", "The least direct gap changes by −43 meV when squeezed and by +38 meV when stretched. Those make no single slope. The squeezed side alone gives a dE/d ln V of 4.33 eV and the stretched side 3.83, and neither counts as a result.", "The integral of the spin density's size, which is 0.57 μB per atom, changes by −0.86% when squeezed and by +0.81% when stretched, so d ln m/d ln V is 0.83.", "The remaining notes are on the crystal's structure and ground state.", "The crystal's relaxation began in space group C2/m with 7 atoms in the primitive cell, and didn't keep that symmetry.", "Against the structure on which the magnetic orders were first compared, the lowest one's relaxation strains the crystal by up to 9.3% and shifts atoms by up to 0.20 Å.", "Calculated moments can open a gap as narrow as this crystal's in one that is really a metal, as r²SCAN's do in TaSe₂, though a real gap may also be wider."]}, "run_times": {"this_property": ["r²SCAN relaxation in a fixed cell, 11 runs (14 atoms, 180 k-points, spin-polarised): from 15 s (2 steps) to 59 s (5 steps) on 16 vCPUs, summing to 6.6 min.", "r²SCAN single point with band energies, 3 runs (14 atoms, 180 k-points, bands at 306 k-points, spin-polarised): 18 to 46 s each on 16 vCPUs, summing to 83 s.", "Together these used 2.1 vCPU-hours."]}}